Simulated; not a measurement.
{"formula": "Na2MgSi5O12", "space_group": "P2/c", "property": "point defect", "of": {"defect": "Na vacancy", "site": ["Na", "2e", 0, 0.052, 0.25]}, "method": {"name": "HSE06 supercell at one k-point, with the atoms held where r²SCAN left them after a search in PBEsol, and corrected for its size", "program": "VASP 6.6.1, with our DFT code for the band gap and the permittivities, and pydefect 0.10.1 for the correction", "known_error": "This sort of defect wasn't checked systematically, but donors' levels deeper than 0.1 eV were 0.3 eV from measured ones on average, and anion vacancies' 0.5 eV; it binds localised holes less deeply than our study in r²SCAN, by up to 2 eV in the widest gaps."}, "notes": ["Charges from +1 to −1 were calculated, in a supercell of 120 atoms whose images lie 10.1 Å apart. There, at one mean-value k-point, away from Γ, VASP relaxed nine defect structures with PBEsol, and then, with r²SCAN, the best at each charge that the defect held. A relaxation stops, often at its first step in the second functional, once it is predicted to gain under 4 meV more in the first or 8 meV in the second, and that gain is counted. One that runs out of steps may have up to 50 meV left. The size correction (after Kumagai and Oba) uses a static permittivity of 6.5 to 7.7 by axis. Of two sites it is on the one that is lowest at a charge of −1, by 0.13 eV in PBEsol. Its other charges were started only there, and on another site its levels may differ.", "The remaining notes are on the crystal's structure and ground state.", "The gap in r²SCAN is typically 20 to 30% too narrow, by our tests."], "caution": "Some of these results are doubtful; see the notes after them.", "structure": {"cell": {"a": 5.272, "b": 8.629, "c": 9.236, "beta": 104.62}, "sites": [["Na", "2e", 0, 0.052, 0.25], ["Na", "2f", 0.5, 0.4571, 0.25], ["Mg", "2e", 0, 0.6553, 0.25], ["Si", "2f", 0.5, 0.8469, 0.25], ["Si", "4g", 0.1989, 0.3351, 0.4628], ["Si", "4g", 0.3182, 0.1515, 0.0448], ["O", "4g", 0.0854, 0.2472, 0.0924], ["O", "4g", 0.1929, 0.4942, 0.9018], ["O", "4g", 0.2606, 0.1558, 0.8621], ["O", "4g", 0.3004, 0.307, 0.6439], ["O", "4g", 0.3168, 0.0151, 0.6243], ["O", "4g", 0.3994, 0.2336, 0.3872]], "relaxed_in": "r²SCAN", "starting_structure": "a measured one from the Crystallography Open Database"}, "values": {"host_band_gap_eV": 7.0, "stable_charges": [0, -1], "further_charges_may_be_stable": true, "transition_levels": [{"charges": "0/-1", "above_valence_band_eV": 0.94, "below_conduction_band_eV": 6.07}]}, "ground_state": {"method": "r²SCAN", "program": "our DFT code", "energy_above_hull_meV_per_atom": 13, "magnetic_order": "none"}, "notes_on_the_results": {"notes": ["VASP then ran HSE06 on two of the defect's structures and on the perfect cell, with the atoms held. Those are the states that were stable in r²SCAN or might become so, and the hybrid hasn't tested any other charge. The valence-band top is the perfect cell's highest level, moved by r²SCAN's step from its k-point to the true top, and the gap of 7.0 eV is HSE06's by our DFT code.", "As the Fermi level rises through the gap, the defect's charge goes from 0 to −1. (0/−1) lies 0.94 eV above the valence-band top and 6.07 eV below the conduction-band bottom. No positive state was found to be stable in the gap (but no starting structure put a second hole into the first one's distortion).", "Counting from the valence-band top, the study from r²SCAN's energies, in the same gap, has (0/−1) at 1.80 eV. That study's energy at a charge of 0 isn't plain r²SCAN's, whose self-interaction tends to spread a carrier. The trapped hole's energy is taken from its orbital, as calculated in the same structure without that carrier.", "At a charge of −1, its 8 nearest O (at first 2.33 to 2.67 Å away) move about 0.05 Å outwards. At a charge of 0, with one unpaired electron and 92% of the atoms' spin on two O, its 8 nearest O (at first 2.33 to 2.67 Å away) move by up to 0.2 Å outwards and 0.1 Å inwards.", "With self-interaction taken out, the study in r²SCAN traps a hole 1.80 eV from the valence-band top, at a charge of 0. Methods can differ by half an eV or more on such a carrier, even on one structure.", "HSE06 often makes so wide a gap too narrow, by a few tenths of an eV or, in the widest, by over 2 eV, so levels may lie further from one edge or both than is given, and one just inside the true gap may be missed."]}, "run_times": {"this_property": ["Our DFT code, r²SCAN single point (40 atoms, 24 k-points): 16 s on 4 vCPUs (AMD EPYC).", "Our DFT code, HSE06 single point with band energies (40 atoms, 16 k-points, bands at 1 k-point): 2.4 min on 16 vCPUs (Intel Xeon).", "Our DFT code, r²SCAN single point with band energies (40 atoms, 54 k-points, bands at 4 k-points): 10 s on 16 vCPUs (Intel Xeon).", "Our DFT code, r²SCAN DFPT Γ-point phonons, permittivity and Born charges with their ground state (40 atoms, 24 k-points, further k-points of its own for the field's response): 1.7 min on 16 vCPUs (AMD EPYC).", "pydefect, finite-size charge corrections, 15 runs: 2 to 7 s each on 4 vCPUs (AMD EPYC), summing to 53 s.", "Its runs, timed or not, include those on the perfect crystal, and the semilocal search for the defect's structures."]}}